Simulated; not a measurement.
{"formula": "TiMnIrSi", "space_group": "F-43m", "property": "magnetic ground state among collinear orders", "method": {"name": "r²SCAN", "program": "dft", "known_error": "On insulators without a U in our tests, it told rightly whether a magnet has a net moment or is an antiferromagnet in 124 of 135, missed measured ordered moments by 0.4 μB on average, and gave an order to 9 of 22 that really have none. Its competing phases and elements may have used one too. Put on one zero, their energies agreed within 0.13 meV per atom in nine of ten, but about one magnetic run in fifty ended in another state."}, "notes": ["The values leave out spin–orbit coupling.", "In an intermetallic compound, boride, carbide or silicide of a transition metal, the gap in r²SCAN can be too wide as well as too narrow."], "values": {"magnetic_order": "none", "kind_of_order_is_decided_in_this_method": true, "net_moment_μB_per_formula_unit": 0.0}, "structure": {"cell": {"a": 5.88}, "sites": [["Ti", "4a", 0, 0, 0], ["Mn", "4c", 0.25, 0.25, 0.25], ["Ir", "4d", 0.75, 0.75, 0.75], ["Si", "4b", 0.5, 0.5, 0.5]], "relaxed_in": "r²SCAN", "starting_structure": "a calculated one from the Open Quantum Materials Database"}, "ground_state": {"method": "r²SCAN", "program": "dft", "energy_above_hull_meV_per_atom": 80}, "notes_on_the_results": {"notes": ["No moments survive from a start with parallel spins."]}}